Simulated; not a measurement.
{"what": "Modifying a surface, as before an etch: added H, on bare 4H-SiC(11-20)", "coverage": "24 H atoms in the cell, which is 22.4 per nm², or 12 for each (1×1) cell of the unreconstructed face", "series": "The coverage changes, through 2, 4, 8, 12, 16, 20, 24 and 32 in the cell.", "method": "Plane-wave PAW DFT in our DFT code, with a smooth cutoff centred on 570 eV, a Γ-centred 3×3 mesh, a dipole correction, and Gaussian smearing of 0.02 eV, extrapolated to zero. Slabs and gases were relaxed in r²SCAN+rVV10. RPBE, rev-vdW-DF2 and HSE06 are single points on the r²SCAN+rVV10 structures and lattice, and of those only rev-vdW-DF2 has dispersion. The cell keeps the untreated lattice, so a modified layer can be strained. Energies have no zero-point, thermal or spin–orbit terms, and none is a barrier. Each slab's energy had a search for lower electronic states, spin-polarised ones included (a lighter one in HSE06). Each gas is the lowest of a few shapes, in each functional's own lowest spin, which needn't be the measured ground state.", "starting_surface": "C₅₆Si₅₆, over 107.2 Å². The slab was cut from the bulk crystal, with 7 atomic layers and a bare, relaxed back. The lowest 3 are held. The best arrangements from annealing with the learned potential PET-MAD-S were at most 0.01 eV lower in DFT.", "search": "Basin hopping with short anneals, on the learned potentials PET-MAD-XS and PET-MAD-S (1.6), which have no spin, tried 15,174 structures, with the added atoms on the surface, in its bonds and beneath it. From the lowest, 200 more were tried on another learned potential. The lowest structures at a neighbouring coverage (after a further search) and with other added elements were also tried here, first on a learned potential. The surface's own atoms could move, but none was added or lost. A structure didn't count if a molecule had come off (but for a hydride that hydrogen bonds hold), if two like added atoms had bonded, if one lay among the held atoms, or if it stood over 6 Å above the starting top. DFT calculated 20 of them and relaxed 13, with PET-MAD-S choosing the optimiser's steps. The lowest in this cell needn't be the real surface's form, nor one that it can reach.", "known_errors": "This kind's check against measurements passed for structures, and missed for energies and levels. In r²SCAN+rVV10, 25 bond lengths of adatoms on metals, Si and Ge were off by a mean 1.3% (0.03 Å), and the commonest site was right in all 30 layers, though for I on Ni(100) the lowest structure was a rebuilt one, and not the measured overlayer. It overbound H, O, Cl and I on metals by a mean 12% of the bond to the free atom (0.41 eV in 14 cases, against a mark of 8%), and by 28% in the four with a halogen. On those 14, rev-vdW-DF2 erred by 12% and RPBE by 5%. They take the lowest calculated coverage, which can be below the measured one. In r²SCAN+rVV10, eight changes of a work function, ionisation energy or electron affinity were off by a mean 38% (0.51 eV, against a mark of 25%), and 11 of 12 measured signs were right. The largest error was 87% (2.6 eV), for O on diamond, where the search found a rebuilt layer that the real surface needn't have. No binding energy was checked on a semiconductor. Against nine measured enthalpies of reactions among main-group gases, the bare electronic energies were off by a mean 2% (0.16 eV) in r²SCAN+rVV10, 8% in RPBE, 5% in rev-vdW-DF2 and 2% in HSE06. Against four of tungsten's fluorides, which also lack spin–orbit coupling, r²SCAN+rVV10 overbound by a mean 7% (0.9 eV). Removal energies haven't been checked against measurements, and aren't etch rates. They can jump by several eV between coverages, with how well the hole heals. Of about 1,600 whose remaining atoms another calculation also reached, a fifth were over 10% lower with the rest in its lowest known form. RPBE's removal energies can be far below the others'. In one test each on Si, TiN and HfO₂, relaxing the slabs in RPBE at its own volume raised them by 1, 5 and 19% (up to 0.65 eV), which closed under a fifth of that difference. A second search, twice as hard and from another seed, ended over 0.05 eV a cell above or below the first in 3 of 78 plain overlayers, and in 33 of 76 rebuilt layers. Those 33 differed by a median 3% of the mean reaction energy (0.04 eV), and four by over 10%. On the same structures and one k-point, VASP differed from our DFT code by a mean 0.7% in both 173 reaction energies (0.01 eV) and 100 removal energies (0.03 eV). Lower structures can still have been missed. A rebuilt layer's shift of levels depends on the structure that its search ended in, which all the methods share. In 76 such layers a second search moved it by a mean 22% (0.24 eV) in r²SCAN+rVV10, and by up to 2 eV, with a change of sign. It moved 78 plain overlayers' shifts by a mean 4%, and seven of those by 0.05 to 0.5 eV.", "lowest_structure_in_r²SCAN+rVV10": "Back bonds broken in the cell: 4. Added atoms that lie beneath a neighbour: 0. Atoms other than H, N, O, S and halogens that lie over 1.2 Å from the starting places that they best match: 2 Si (up to 3.4 Å; 2 lifted by over 1.5 Å, and at most 2.1).", "reaction_energies_eV (negative is downhill)": [{"reaction": "1/2 H₂(g) → H(surface)", "mean_from_the_starting_surface": {"r²SCAN+rVV10": -0.83, "RPBE": -0.67, "rev-vdW-DF2": -0.76, "HSE06": -0.83}, "methods_on_its_sign": "they agree", "mean_from_20_to_24_in_the_cell": {"r²SCAN+rVV10": 0.08, "RPBE": 0.22, "rev-vdW-DF2": 0.11, "HSE06": 0.11}}, {"reaction": "H(g) → H(surface)", "mean_from_the_starting_surface": {"r²SCAN+rVV10": -3.16, "RPBE": -2.96, "rev-vdW-DF2": -3.19, "HSE06": -3.09}, "methods_on_its_sign": "they agree"}], "taking_off_an_atom": {"about": "The energy to take one atom of the surface into the gas, alone or with ligands from within 5 Å. PET-MAD-S ranked up to 12 unlike atoms that have enough within that reach, mostly with only their own and the nearest others, and DFT relaxed what the easiest of those left behind. That had no further search, so each value is an upper bound on its reaction's energy in this cell. A lone atom was taken from a modified site. Bonds and moves are net changes, since a like atom can drop into the hole. Only these products were tried.", "from_this_surface": [{"leaves_as": "SiH₃(g)", "its_unpaired_electrons_in_r²SCAN+rVV10": 1, "energy_eV": {"r²SCAN+rVV10": 3.41, "RPBE": 2.72, "rev-vdW-DF2": 3.49, "HSE06": 3.26}, "methods_on_the_sign": "they agree", "bonds_cut": {"C–Si": 1}, "its_ligands": "It had 3 of its 3 ligands already.", "atoms_tried": 8, "largest_move_of_the_rest_Å": 1.08}, {"leaves_as": "SiH₄(g)", "its_unpaired_electrons_in_r²SCAN+rVV10": 0, "energy_eV": {"r²SCAN+rVV10": 4.01, "RPBE": 3.25, "rev-vdW-DF2": 4.04, "HSE06": 3.84}, "methods_on_the_sign": "they agree", "bonds_cut": {"C–H": 1, "C–Si": 1}, "its_ligands": "It had 3 of its 4 ligands, and took 1 from other atoms.", "atoms_tried": 7, "largest_move_of_the_rest_Å": 0.26}, {"leaves_as": "CH₄(g)", "its_unpaired_electrons_in_r²SCAN+rVV10": 0, "energy_eV": {"r²SCAN+rVV10": 3.19, "RPBE": 2.21, "rev-vdW-DF2": 2.93, "HSE06": 2.94}, "methods_on_the_sign": "they agree", "bonds_cut": {"C–Si": 3, "C–H": 1, "Si–H": 2}, "net_bonds_gained_by_the_rest": {"Si–Si": 2}, "its_ligands": "It had 1 of its 4 ligands, and took 3 from other atoms.", "atoms_tried": 6, "largest_move_of_the_rest_Å": 1.76}], "from_the_starting_surface": [{"leaves_as": "Si(g)", "its_unpaired_electrons_in_r²SCAN+rVV10": 2, "energy_eV": {"r²SCAN+rVV10": 7.31, "RPBE": 6.17, "rev-vdW-DF2": 6.78, "HSE06": 7.17}, "methods_on_the_sign": "they agree", "bonds_cut": {"C–Si": 3}, "net_bonds_gained_by_the_rest": {"C–C": 2, "C–Si": -2}, "atoms_tried": 3, "largest_move_of_the_rest_Å": 2.42, "with_the_rest_in_its_lowest_known_form": {"about": "Another calculation reached a lower structure of the remaining atoms, by taking SiS off the surface with added S (1 in the cell). Getting there from this one may take several hops, which weren't calculated.", "energy_eV": {"r²SCAN+rVV10": 7.08, "RPBE": 5.91, "rev-vdW-DF2": 6.54, "HSE06": 6.98}}}]}, "the_modified_layer": {"about": "All in r²SCAN+rVV10, as means over each group. For the surface's own atoms, two numbers are the values before and after the modification. Bonds are judged by distance. A back bond joins two of the starting surface's atoms, other than H and terminal groups, and counts as broken once it's 25% longer or another atom has gone into it. ICOHP (more negative for a stronger covalent bond, and not a bond energy) and the bond order ICOBI come from our DFT code's own, still provisional projection, and compare only between bonds of the same elements. Bader's charges are left out where their basins are in doubt. Löwdin's depend on the projection, and show only trends.", "added_atoms": [{"atoms": "12 H, bonded to 1 C", "height_over_those_Å": 0.67, "Bader_charge_e": 0.02, "Löwdin_charge_e": 0.19, "H–C": {"length_Å": 1.091, "ICOHP_eV": -8.59, "ICOBI": 0.9}}, {"atoms": "12 H, bonded to 1 Si", "height_over_those_Å": 0.87, "Bader_charge_e": -0.7, "Löwdin_charge_e": -0.12, "H–Si": {"length_Å": 1.487, "ICOHP_eV": -6.23, "ICOBI": 0.91}}], "lowest_and_highest_added_atom_over_the_starting_top_Å": [-0.74, 2.66], "mean_distance_to_the_nearest_like_added_atom_Å": {"H": 2.07}, "the_surface's_atoms": [{"atoms": "8 C, bonded to 1 H of the added atoms", "rise_Å": -0.02, "Bader_charge_e": [-2.8, -2.2], "change_of_Löwdin_charge_e": 0.08, "back_bonds_an_atom": {"before": 3.2, "kept": 3.0, "broken": 0.2}, "kept_back_bonds": {"to": "Si", "length_Å": [1.82, 1.868], "ICOHP_eV": [-8.18, -7.22], "ICOBI": [0.968, 0.852]}}, {"atoms": "2 C, bonded to 2 H of the added atoms", "rise_Å": 0.13, "Bader_charge_e": [-2.74, -1.49], "change_of_Löwdin_charge_e": 0.17, "back_bonds_an_atom": {"before": 3.0, "kept": 2.0, "broken": 1.0}, "kept_back_bonds": {"to": "Si", "length_Å": [1.807, 1.867], "ICOHP_eV": [-8.28, -7.37], "ICOBI": [0.957, 0.87]}}, {"atoms": "6 Si, bonded to 1 H of the added atoms", "rise_Å": 0.2, "Bader_charge_e": [2.75, 2.89], "change_of_Löwdin_charge_e": -0.19, "back_bonds_an_atom": {"before": 3.0, "kept": 3.0}, "kept_back_bonds": {"to": "C", "length_Å": [1.794, 1.865], "ICOHP_eV": [-8.52, -7.15], "ICOBI": [1.028, 0.857]}}, {"atoms": "2 lifted Si, bonded to 3 H of the added atoms", "rise_Å": 2.07, "Bader_charge_e": [2.74, 2.8], "change_of_Löwdin_charge_e": -0.44, "back_bonds_an_atom": {"before": 3.0, "kept": 1.0, "broken": 2.0}, "kept_back_bonds": {"to": "C", "length_Å": [1.775, 1.886], "ICOHP_eV": [-8.99, -6.48], "ICOBI": [1.067, 0.896]}}], "broken_back_bonds_in_the_cell": 4}, "levels_eV": {"about": "The edges are the highest filled and lowest empty levels on the mesh, from the vacuum over the top face. The whole slab's are often states of its untreated back, so the upper half's take only levels with a third or more of their weight above about the starting slab's middle, and can jump by 1 eV or more as a level crosses that share. They are a thin slab's, which may be surface states, and aren't the bulk's ionisation energy or electron affinity.", "edges": {"r²SCAN+rVV10": {"before": {"whole_slab": [-5.64, -4.63], "upper_half": [-5.64, -4.63]}, "after": {"whole_slab": [-5.01, -3.69], "upper_half": [-5.67, -2.27]}}, "HSE06": {"before": {"whole_slab": [-5.95, -4.39], "upper_half": [-5.95, -4.39]}, "after": {"whole_slab": [-5.38, -3.48], "upper_half": [-6.06, -2.05]}}}, "rise_of_the_vacuum_level_over_the_held_atoms'_potential": {"r²SCAN+rVV10": -0.78, "RPBE": -0.7, "rev-vdW-DF2": -0.8, "HSE06": -0.74}}, "other_structures": {"others_that_r²SCAN+rVV10_relaxed_to_within_0.01_to_0.2_eV_a_cell": 1}, "structure": {"about": "Relaxed in r²SCAN+rVV10, in Cartesian Å, and without its 64 deepest atoms.", "cell": [[10.652, 0.0, 0.0], [0.0, 10.068, 0.0], [0.0, 0.0, 29.0]], "added": ["H 0.18 2.09 13.95", "H 5.46 2.10 13.95", "H 6.42 4.27 13.76", "H 1.09 4.28 13.76", "H 7.70 2.42 13.05", "H 2.39 2.45 13.03", "H 2.46 7.94 12.49", "H 7.79 7.94 12.49", "H 6.06 0.40 12.47", "H 0.73 0.40 12.47", "H 4.62 5.53 12.45", "H 9.95 5.53 12.45", "H 10.19 7.82 12.12", "H 4.86 7.82 12.12", "H 8.44 9.84 12.11", "H 3.11 9.83 12.11", "H 7.63 5.29 12.09", "H 2.30 5.29 12.09", "H 3.34 1.41 11.67", "H 8.67 1.42 11.66", "H 9.84 2.78 11.57", "H 4.51 2.78 11.56", "H 8.46 2.86 10.55", "H 3.13 2.85 10.55"], "others": ["Si 6.31 2.96 13.08", "Si 1.00 2.96 13.08", "C 0.18 3.19 11.39", "C 5.51 3.19 11.39", "C 3.54 0.40 11.33", "C 8.86 0.40 11.33", "Si 5.34 10.02 11.25", "Si 0.01 10.02 11.25", "Si 5.35 5.04 11.24", "Si 0.02 5.04 11.24", "Si 7.11 7.51 11.23", "Si 1.79 7.51 11.23", "C 0.05 8.16 11.21", "C 5.37 8.16 11.21", "C 7.10 5.66 11.20", "C 1.78 5.66 11.20", "Si 6.22 2.50 9.76", "Si 0.89 2.50 9.76", "C 6.21 0.62 9.73", "C 0.88 0.62 9.73", "Si 2.65 10.04 9.73", "Si 7.98 10.04 9.73", "C 4.44 5.64 9.71", "C 9.77 5.64 9.71", "C 8.00 8.16 9.71", "C 2.67 8.16 9.71", "Si 9.77 7.53 9.71", "Si 4.44 7.53 9.71", "Si 2.67 5.04 9.69", "Si 7.99 5.04 9.69", "C 7.95 3.17 9.64", "C 2.62 3.17 9.64", "C 10.65 3.13 8.21", "C 5.32 3.13 8.21", "C 3.55 0.61 8.20", "C 8.87 0.61 8.20", "Si 5.32 10.06 8.19", "Si 10.65 10.06 8.19", "Si 5.33 5.02 8.18", "Si 0.01 5.02 8.18", "C 0.00 8.17 8.18", "C 5.33 8.17 8.18", "Si 3.55 2.50 8.17", "Si 8.88 2.50 8.17", "Si 1.78 7.54 8.17", "Si 7.10 7.54 8.17", "C 1.78 5.66 8.17", "C 7.10 5.66 8.17"]}, "run_times": ["r²SCAN+rVV10 relaxation of the starting surface in our DFT code, with other functionals' single points (112 atoms): 855 s on 16 vCPUs (Intel Xeon).", "r²SCAN+rVV10 relaxations of a gas in our DFT code, with other functionals' single points, 6 runs (1 to 5 atoms): 29 to 470 s each on 8 vCPUs (AMD EPYC).", "relaxations with the treatment undone, on the learned potential PET-MAD-S (1.6): 50 s on 16 vCPUs (Intel Xeon).", "r²SCAN+rVV10 relaxations of the surfaces that products leave behind, in our DFT code, with other functionals' single points, 2 runs (111 to 131 atoms): 4,092 to 6,999 s each on 16 vCPUs (Intel Xeon).", "HSE06 single points in our DFT code, from r²SCAN+rVV10's states, 2 runs (112 to 136 atoms): 55 to 118 s each on one H100.", "basin hopping on the learned potentials PET-MAD-XS and PET-MAD-S (1.6), 3 runs (136 atoms): 3,550 to 4,783 s each on 16 vCPUs (AMD EPYC, Intel Xeon).", "random changes to structures, with no calculation: 9 s on 4 vCPUs (Intel Xeon).", "relaxations with a learned potential, and not DFT, 2 runs (136 atoms): 2 to 32 s each on one shared H100.", "r²SCAN+rVV10 relaxations of a coverage's candidates in our DFT code, with other functionals' single points (136 atoms): 4,574 s on 16 vCPUs (Intel Xeon).", "a look for atoms to remove, on the learned potential PET-MAD-S (1.6): 98 s on 16 vCPUs (AMD EPYC 9755)."]}